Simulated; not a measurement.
{"formula": "Be2TeSe", "space_group": "I-42d", "property": "point defect", "of": {"defect": "F on Te's site"}, "method": {"name": "DD-RSH-CAM supercell at one k-point, with the atoms held where r²SCAN left them after a search in PBEsol, and corrected for its size", "program": "VASP 6.6.1, with our DFT code for the band gap and the permittivities, and pydefect 0.10.1 for the correction", "known_error": "Seventeen donors' levels were 0.19 eV from measured ones on average, but the six deeper than 0.1 eV were 0.4 off and the worst 1.7."}, "notes": ["VASP then ran DD-RSH-CAM on six of the defect's structures and on the perfect cell, with the atoms held. Those are the states that were stable in r²SCAN or might become so, and the hybrid hasn't tested any other charge. The valence-band top is the perfect cell's highest level, moved by r²SCAN's step from its k-point to the true top, and the gap of 3.3 eV is DD-RSH-CAM's by our DFT code. These values leave out spin–orbit coupling, which narrows the ground state's gap by 0.19 eV. DD-RSH-CAM's share of exact exchange falls from 100% at short range to 16% at long range, which is the inverse of the crystal's electronic permittivity, and is half way between at 0.4 Å.", "Only the nearest neighbours are listed, so longer bonds may be left out.", "The remaining notes are on the crystal's structure and ground state.", "The gap in r²SCAN is typically 20 to 30% too narrow, by our tests.", "With spin–orbit coupling a gap in r²SCAN is usually too narrow, so it needn't be nearer the real one than the gap without."], "caution": "Some of these results are doubtful; see the notes after them.", "structure": {"cell": {"a": 5.412, "c": 10.811}, "sites": [["Be", "8d", 0.2779, 0.25, 0.125], ["Te", "4a", 0, 0, 0], ["Se", "4b", 0, 0, 0.5]], "relaxed_in": "r²SCAN", "starting_structure": "a calculated one from the Alexandria database"}, "values": {"host_band_gap_eV": 3.27, "stable_charges": [1, -1], "further_charges_may_be_stable": true, "transition_levels": [{"charges": "+1/-1", "above_valence_band_eV": 2.44, "below_conduction_band_eV": 0.83}]}, "ground_state": {"method": "r²SCAN", "program": "our DFT code", "energy_above_hull_meV_per_atom": 28, "magnetic_order": "none"}, "notes_on_the_results": {"notes": ["Charges from +1 to −3 were calculated, in a supercell of 48 atoms whose images lie 10.1 Å apart. There, at one mean-value k-point, away from Γ, VASP relaxed 21 defect structures with PBEsol, and then, with r²SCAN, the best at each charge that the defect held. A relaxation stops, often at its first step in the second functional, once it is predicted to gain under 4 meV more in the first or 8 meV in the second, and that gain is counted. One that runs out of steps may have up to 50 meV left. The size correction (after Kumagai and Oba) uses a static permittivity of 8.0.", "As the Fermi level rises through the gap, the defect's charge goes from +1 to −1. (+1/−1) lies 2.44 eV above the valence-band top and 0.83 eV below the conduction-band bottom. It takes more than one electron at once, but there the charge 0 lies 0.09 eV higher, so near that a negative U isn't shown.", "Counting from the valence-band top, the study from r²SCAN's energies, in HSE06's gap of 3.0 eV, has (+1/0) at 2.18 eV; (0/−1) at 2.20 eV. That puts (+1/0) 0.78 eV and (0/−1) 0.76 eV below HSE06's conduction-band bottom. That study's energy at a charge of 0 isn't plain r²SCAN's, whose self-interaction tends to spread a carrier. The trapped electron's energy is taken from its orbital, as calculated in the same structure without that carrier. Not all of that study's levels are settled.", "At a charge of +1, it has 2 Be at 1.63 Å, where Te had 4 Be at 2.43 Å (of which 2 Be are now 3.55 to 3.59 Å away), and lies 1.0 Å off the site. At a charge of −1, it has 2 Be at 1.60 Å, where Te had 4 Be at 2.43 Å (of which 2 Be are now 3.07 to 3.12 Å away), and lies 1.1 Å off the site, and one Be atom has moved 1.3 Å off its site.", "With self-interaction taken out, the study in r²SCAN traps an electron 0.78 eV from the conduction-band bottom, at a charge of 0. Methods can differ by half an eV or more on such a carrier, even on one structure."]}, "run_times": {"this_property": ["Our DFT code, r²SCAN DFPT permittivity and Born charges with their ground state (8 atoms, 5×5×5 k-mesh, further k-points of its own for the field's response): 13 s on 16 vCPUs (AMD EPYC).", "Our DFT code, RPA@r²SCAN dielectric matrix at one q-point with its ground state (8 atoms, 4 k-points, 661 empty bands, 150 eV screening cutoff): 12 s on 16 vCPUs (AMD EPYC).", "Our DFT code, DD-RSH-CAM single point (8 atoms, 75 k-points): 25 s on 16 vCPUs (AMD EPYC).", "Our DFT code, DD-RSH-CAM's screened stand-in single point with band energies (8 atoms, 75 k-points, bands at 1 k-point): 36 s on 16 vCPUs (AMD EPYC).", "Our DFT code, r²SCAN single point (8 atoms, 75 k-points): 6 s on 4 vCPUs (Intel Xeon Platinum 8375C).", "Our DFT code, HSE06 single point with band energies (8 atoms, 75 k-points, bands at 1 k-point): 41 s on 16 vCPUs (AMD EPYC).", "Our DFT code, r²SCAN single point with band energies (8 atoms, 147 k-points, bands at 4 k-points): 9 s on 4 vCPUs (AMD EPYC).", "Our DFT code, r²SCAN DFPT Γ-point phonons, permittivity and Born charges with their ground state (8 atoms, 5×5×5 k-mesh, further k-points of its own for the field's response): 16 s on 16 vCPUs (AMD EPYC).", "pydefect, finite-size charge corrections, 28 runs: 2 to 4 s each on 4 vCPUs, summing to 71 s.", "Its runs, timed or not, include those on the perfect crystal, and the semilocal search for the defect's structures."]}}